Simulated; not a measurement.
{"formula": "K2TlAlO4", "space_group": "I-4", "property": "band gap", "method": {"name": "HSE06, without phonons or spin–orbit coupling, but for the values that name the coupling", "program": "dft", "known_error": "In our tests on 150 semiconductors to which it gave 1 to 4 eV, HSE06 missed the measured gap by 0.3 eV on average, and was up to about 1 eV too narrow in ionic ones."}, "notes": ["HSE06's band edges were sought on its k-mesh, at points where the ground state's bands lie at or near their edges, and where its own levels pointed to a narrower gap. So a place that symmetry doesn't fix is usually taken from those bands, and is only rough.", "The change that spin–orbit coupling makes to the gap is from HSE06 made self-consistent with it.", "Coordinates of k are in the reciprocal axes of the conventional cell."], "structure": {"cell": {"a": 5.856, "c": 7.684}, "sites": [["K", "2a", 0, 0, 0], ["K", "2c", 0, 0.5, 0.25], ["Tl", "2b", 0, 0, 0.5], ["Al", "2d", 0, 0.5, 0.75], ["O", "8g", 0.1489, 0.2851, 0.6333]], "relaxed_in": "r²SCAN", "starting_structure": "a calculated one from the Alexandria database"}, "values": {"band_gap_eV": 3.34, "gap_type": "indirect", "valence_top_at": "near k = (0.29, 0.58, 0.25)", "conduction_bottom_at": "Γ", "least_direct_gap_eV": 3.56, "least_direct_gap_at": "Γ", "band_gap_with_spin_orbit_eV": 3.34, "least_direct_gap_with_spin_orbit_eV": 3.56}, "ground_state": {"method": "r²SCAN", "program": "dft", "energy_above_hull_meV_per_atom": 75, "band_gap_eV": 2.33, "band_gap_with_spin_orbit_eV": 2.33, "magnetic_order": "none"}, "run_times": {"this_property": ["HSE06 single point with band energies, 2 runs (8 atoms, bands at 1 k-point): 8 s (3×3×3 k-mesh) and 14 s (4×4×4 k-mesh) on 16 vCPUs (Intel Xeon).", "HSE06+SOC single point with band energies (8 atoms, 3×3×3 k-mesh, bands at 1 k-point): 41 s on 16 vCPUs (Intel Xeon).", "Together these used 17 vCPU-minutes."]}}